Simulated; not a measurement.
{"property": "core-level binding energies and their shifts (XPS)", "surface": "amorphous SiO₂ with 4.1 OH per nm²", "species": "What this step leaves on the surface.", "step": "Later ligand exchange, on amorphous SiO₂ with 4.1 OH per nm²: first SiH₂I₂ binds at O–H and loses I as HI; and in this step the grafted group loses I as HI to another O–H", "equation": "O–H* + O–SiH₂I* → (O)₂SiH₂* + HI", "notation": "A star marks what is bound to the surface. The atoms before a grafted atom count the surface's hydrogens that its ligands have taken, and it may be bonded to more.", "molecules": ["SiH₂I₂, diiodosilane", "HI, hydrogen iodide"], "structure_from": "r²SCAN+rVV10 in our DFT code relaxed it, after a search with a learned potential. In that functional the step's energy is +0.21 eV, where a negative one is downhill. That doesn't show that the step occurs, and the product may have lower forms.", "series": ["Core levels after a step on several surfaces: first SiH₂I₂ binds at X–H and loses I as HI; and in this step the grafted group loses I as HI to another X–H, changing the surface", "Core levels after a step on amorphous SiO₂ with 4.1 OH per nm²: first SiH₂L₂ binds at O–H and loses L as HL; and in this step the grafted group loses L as HL to another O–H, changing the ligand L", "Core levels after a step on amorphous SiO₂ with 4.1 OH per nm²: first a precursor of Si binds at O–H and loses I as HI; and in this step the grafted group loses I as HI to another O–H, changing the rest of the precursor", "Core levels after a step on amorphous SiO₂ with 4.1 OH per nm²: SiH₂I₂ loses one I after another, the first as it arrives from the gas, changing the number of ligands already lost"], "slab": "The slab was cut from a glass that the learned potential PET-MAD-S 1.6 quenched from the melt, and that r²SCAN+rVV10 relaxed to zero stress. Its lower part is held, and the cut bonds there are capped with H or OH. That potential chose which silanols to condense, and annealed the top, and r²SCAN+rVV10 then chose among several forms. Here its cell has 60 O, 30 Si and 12 H in all, on 1.45 nm², which makes 0.69 of the added species per nm². This is one patch of 1.5 nm² of one glass, whose sites differ from each other and from other patches'. It has strained small rings, and hollows about 5 Å deep. The clean face is metastable, as a rearranged form of a slab of 101 atoms lies about 1.6 eV lower in r²SCAN+rVV10.", "definition": "A binding energy is the energy that takes one electron out of that atom's core shell, with the other electrons relaxed and the nuclei held, as in the main line of an X-ray photoelectron spectrum (XPS). It counts from the clean face's vacuum level, with the substrate's own lines held where they are on the clean face, as spectra are aligned in practice. A measured spectrum counts from the sample's Fermi level, and so lies several eV lower, so it's the distances between the lines here, the substrate's included, that compare with one. A shift is this line less the other, so that a positive one is a higher binding energy. Its initial-state part is the change in the depth of the shell's Kohn–Sham level without a hole, and its final-state part is the rest, which is negative where the hole is better screened. Satellites, multiplets and vibrations are left out.", "method": "Plane-wave PAW DFT in VASP 6.6.1, in r²SCAN, HSE06 and PBEsol, all on that one structure, with a cutoff of 450 eV, real-space projectors, Gaussian smearing of 0.05 eV, the Γ point, and the Coulomb kernel cut off across the vacuum. The PAW files are O, Si_GW and H. Each energy is the difference of two self-consistent total energies, with and without the hole (ΔSCF). The hole is spherical and has no spin, and the rest of the core is frozen. The runs have no spin. The electron leaves the slab. Our own classical correction turns the thin slab, with a hole in every cell, into a thick solid with one hole. It treats the hole as a charge in a layered dielectric (after Komsa and Pasquarello, Phys. Rev. Lett. 110, 095505, 2013), whose permittivity is the slab's own answer to a field in r²SCAN. With a hole the bands' fillings are held, with few or no empty bands, so VASP's warnings of too few bands and of their order are expected. The energy is minimised until a step gains under 3 meV, or for at most 16 steps (twice, if those still gain over 30), in PBEsol from the ground state's orbitals, and then in each other functional from the last one's. That aims at the state which grows out of the ground state, though where the hole pulls an empty level down, electrons can drift into it. Charges are Bader's, from critic2, and count the hole's own. They're only a rough guide to a shift, since a hole makes its atom's basin swell, and the border between two atoms of one element moves easily. So a species' gain of Bader electrons overstates what the hole draws from the slab, most of all where its atom is bonded to the surface. A bond here is a distance within about 0.4 Å of the sum of two covalent radii. For H that is 0.3 Å, so a line's fragment may be named without an H that bridges to the surface.", "scale": "The calculation gives only differences, so each functional is made to match one measured line of each element, which no shift depends on: Si 2p3/2 at 107.1 eV in SiH4 gas (our estimate from the 107.3 eV that Ozaki et al., 2016 give for Si 2p, which we take for the doublet's centre); O 1s at 539.9 eV in H2O gas (as given by Ozaki et al., 2016).", "known_errors": "Our lab check was on OH, water and small molecules on oxides, half of them on TiO₂. r²SCAN missed 14 measured shifts between two lines of one element in one sample by 0.30 eV on average, or 11% of their mean size (HSE06 by 0.31 eV and PBEsol by 0.29 eV), and by 1.1 at most, and had the right sign in 14 of the 14 of 0.2 eV or more. It missed 4 distances between lines of unlike elements by 0.34 eV on average, or 0.16% (HSE06 by 0.26 eV and PBEsol by 0.53 eV), and by 0.5 at most. That met our own marks. It had no case like this one, with such a species on this sort of substrate, so these values' errors may be larger. On the molecules by which we chose the PAW files, r²SCAN's shifts differed on average from those of all-electron PySCF, whose whole core relaxes, by 0.18 eV for Si (7%; 6 molecules; 0.11 eV in the final-state part alone) and 0.03 eV for O (2%; 8 molecules; 0.05 eV in the final-state part alone). In tests on a few insulators and semiconductors, a line moved by 0.03 eV on average and 0.16 at most with the holes twice as far apart, at the same coverage (21 holes, in PBEsol); by 0.03 eV on average and 0.10 at most with a thicker slab (9 holes, in PBEsol); by 0.01 eV on average and 0.08 at most with a finer k-mesh (15 holes, in PBEsol); by 0.03 eV on average and 0.13 at most with a cutoff of 600 eV and exact projectors (9 holes, in r²SCAN). Between our thin slabs of one compound, the distance of the substrate's own lines from each other varies by up to about 0.4 eV (0.7 in SrTiO₃). No shift of a surface species from a free molecule was checked against measurements, and such a one also has the error of the face's vacuum level. The lines are for this coverage, and include the field of the species in the other cells. In three PBEsol tests outside metals, a quarter of the coverage moved a line by 0.14 to 0.37 eV, or 14 to 27% of the species' change to the vacuum level. A line also depends on its structure: bonds 0.02 Å shorter moved one molecule's Hf 4f by 0.22 eV.", "substrate": {"about": "Its own lines are of a hole on one atom near the clean slab's middle, which is only 5 Å under its outermost atoms, moved by their initial-state shifts to the mean of that element's atoms there.", "binding_energy_eV": {"Si 2p3/2": {"r²SCAN": 108.86, "HSE06": 108.91, "PBEsol": 108.59}, "O 1s": {"r²SCAN": 538.2, "HSE06": 538.17, "PBEsol": 538.16}}, "standard_deviation_of_those_atoms'_levels_in_r²SCAN_eV": {"Si": 0.18, "O": 0.16}, "electronic_permittivity_in_the_slab's_middle_in_r²SCAN": 2.3, "change_of_the_vacuum_level_from_the_clean_face's_in_r²SCAN_eV": 0.02}, "lines": [{"line": "Si 2p3/2", "atom": "Si1", "which_is": "Si in SiH2, bonded to 2 H, and to 2 O of the surface", "atoms_like_it_with_itself": 1, "bond_lengths_ang": {"H": [1.47, 1.47], "surface O": [1.63, 1.65]}, "height_over_the_clean_face's_outermost_heavy_atom_ang": 0.2, "binding_energy_eV": {"r²SCAN": 108.22, "HSE06": 108.26, "PBEsol": 108.06}, "shifts": [{"from": "the substrate's own line", "eV": {"r²SCAN": -0.64, "HSE06": -0.65, "PBEsol": -0.53}, "initial-state_part_in_r²SCAN_eV": -0.8, "final-state_part_in_r²SCAN_eV": 0.16}, {"from": "free SiH2I2's Si bonded to 2 H and 2 I", "eV": {"r²SCAN": 0.2, "HSE06": 0.19, "PBEsol": 0.1}, "initial-state_part_in_r²SCAN_eV": -0.1, "final-state_part_in_r²SCAN_eV": 0.3}], "in_r²SCAN": {"bader_charge_without_and_with_the_hole_e": [2.96, 2.61], "species'_gain_of_bader_electrons_with_the_hole": 0.42, "correction_for_the_hole's_images_already_included_eV": 2.36}}, {"line": "O 1s", "atom": "O2", "which_is": "surface O bonded to Si, and to Si of the species", "atoms_like_it_with_itself": 2, "bond_lengths_ang": {"Si": [1.62], "species Si": [1.63]}, "height_over_the_clean_face's_outermost_heavy_atom_ang": -0.3, "binding_energy_eV": {"r²SCAN": 538.36, "HSE06": 538.33, "PBEsol": 538.34}, "shifts": [{"from": "the substrate's own line", "eV": {"r²SCAN": 0.15, "HSE06": 0.16, "PBEsol": 0.18}, "initial-state_part_in_r²SCAN_eV": -0.05, "final-state_part_in_r²SCAN_eV": 0.2}], "in_r²SCAN": {"bader_charge_without_and_with_the_hole_e": [-1.62, -0.9], "range_of_the_like_atoms'_initial-state_shifts_from_this_one_eV": [0.0, 0.16], "correction_for_the_hole's_images_already_included_eV": 2.31}}], "agreement_of_the_functionals": {"shifts_whose_sign_they_agree_on": 2, "shifts_whose_sign_they_disagree_on": 0, "other_shifts_within_0.1_eV_of_zero_in_one_or_more": 1, "their_mean_span": "0.09 eV, or 26% of the shifts' mean size"}, "clean_face's_top_atoms'_binding_energies_in_r²SCAN_eV": ["O bonded to H and Si, 0.0 Å deep: 537.80", "O bonded to H and Si, 0.4 Å deep: 538.92", "Si bonded to 4 O, 1.7 Å deep: 108.88", "O bonded to 2 Si, 2.8 Å deep: 538.15"], "structure": {"about": "In Å, with z along the outward normal. The atoms with lines are numbered, and the rest of the species and the slab's nearest atoms follow.", "cell_ang": [[12.048, 0.0, 0.0], [-0.184, 12.041, 0.0], [0.0, 0.0, 22.0]], "atoms": ["Si1 0.00 0.00 0.00", "O2 1.28 0.88 -0.50", "H 0.24 -1.40 -0.40", "H -0.19 0.13 1.45", "Si 1.35 2.13 -1.53", "O -1.33 0.57 -0.79", "H 1.37 -3.15 0.02", "O -0.14 2.74 -1.69", "O 2.35 3.26 -0.94", "O 1.88 1.61 -3.00", "H -2.56 -0.84 -0.36", "O 1.45 -3.88 -0.60", "O -1.06 -3.60 -1.51", "O -2.53 -1.79 -0.19", "Si 0.48 -3.91 -1.89", "O 0.88 -2.75 -2.95", "Si -1.56 1.93 -1.67", "Si -2.44 -2.72 -1.50"]}, "run_times": ["the ground state of a slab in VASP, in PBEsol and then r²SCAN and then HSE06, with its answer to a field (102 atoms): 1,306 s on 16 vCPUs (Intel Xeon).", "a core hole of a slab in VASP, in PBEsol and then r²SCAN and then HSE06, 2 runs (102 atoms): 540 to 579 s each on 16 vCPUs (AMD EPYC)."]}